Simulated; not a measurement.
{"formula": "NaPr(SeO4)2", "space_group": "P-1", "property": "band gap under pressure", "method": {"name": "r²SCAN, from cells of slightly less and more volume with the shape and atoms relaxed, at 0 K", "program": "our DFT code", "known_error": "In our tests of r²SCAN on nine mostly stiff crystals without moments, the gap's dE/d ln V was on average 1.0 eV from the measured one and its dE/dP 7 meV per GPa, though a soft crystal's error per GPa can be many times that; none of those tests used our PAW files with 4f in the core."}, "notes": ["With 4f held in the core, the band edges are those of the other electrons, and the real crystal may have a 4f level between them.", "The remaining notes are on the crystal's structure and ground state.", "Pr is calculated as trivalent, with its 4f electrons held in the core, so their moment and levels are left out. Its PAW file is pslibrary's, regenerated with an added f projector that was set by agreement with VASP.", "Pr's filled 4f level can really lie above the anions' bands, and narrow the gap greatly.", "The gap in r²SCAN is usually too narrow, unless a real 4f level lies inside it."], "caution": "Some of these results are doubtful; see the notes after them.", "values": {"gap_slope_with_pressure_meV_per_GPa": 15.8, "gap_slope_with_log_volume_eV": -0.85, "least_direct_gap_slope_with_log_volume_eV": -2.27, "hydrostatic_bulk_modulus_GPa": 53.9}, "structure": {"cell": {"a": 6.611, "b": 7.158, "c": 7.382, "alpha": 80.85, "beta": 82.91, "gamma": 89.58}, "sites": [["Na", "2i", 0.0723, 0.1915, 0.2171], ["Pr", "2i", 0.3566, 0.694, 0.3009], ["Se", "2i", 0.1339, 0.3146, 0.7162], ["Se", "2i", 0.4274, 0.7856, 0.7883], ["O", "2i", 0.0058, 0.8534, 0.3381], ["O", "2i", 0.0327, 0.5161, 0.2613], ["O", "2i", 0.2575, 0.2443, 0.8932], ["O", "2i", 0.2725, 0.7972, 0.9784], ["O", "2i", 0.2859, 0.7865, 0.6201], ["O", "2i", 0.3213, 0.3871, 0.5481], ["O", "2i", 0.4096, 0.0356, 0.2593], ["O", "2i", 0.4358, 0.4052, 0.1812]], "relaxed_in": "r²SCAN", "starting_structure": "a calculated one from the Materials Project"}, "ground_state": {"method": "r²SCAN", "program": "our DFT code", "energy_above_hull_meV_per_atom": 0, "band_gap_eV": 4.48, "magnetic_order_without_4f_moments": "none"}, "notes_on_the_results": {"notes": ["With 2% less and more volume (steps of 0.02 in ln V), and the shape and atoms relaxed, the pressure changes by +1.10 and −1.06 GPa, which is a bulk modulus of 53.9 GPa. Each 1% of volume changes a by 0.27%, b by 0.28% and c by 0.47%, and the angles too.", "The r²SCAN gap changes by +15 meV when squeezed and by −20 meV when stretched, so dE/d ln V is −0.85 eV and dE/dP is 15.8 meV per GPa.", "The least direct gap changes by +43 meV when squeezed and by −48 meV when stretched, so its dE/d ln V is −2.27 eV and its dE/dP is 42.1 meV per GPa.", "A slope of under 1 eV in the volume is within the method's error, so even its sign is unsure."]}, "run_times": {"this_property": ["Our DFT code, r²SCAN relaxation in a fixed cell, 11 runs (24 atoms, 120 k-points): from 31 s (4 steps) to 58 s (6 steps) on 16 vCPUs (AMD EPYC), summing to 7.8 min.", "Our DFT code, r²SCAN single point with band energies, 3 runs (24 atoms, 36 k-points): from 10 s to 17 s (both of those: bands at 68 k-points) on 16 vCPUs (AMD EPYC), summing to 40 s.", "Together these used 2.3 vCPU-hours."]}}